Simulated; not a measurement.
{"formula": "CoNi7Si8", "space_group": "P-1", "property": "vacancy", "of": {"defect": "Co vacancy", "charge": 0}, "method": {"name": "r²SCAN supercell, relaxed in a fixed cell", "program": "dft", "known_error": "In 25 pure metals the vacancy's energy was 0.3 eV from the measured one on average and up to 1.1 eV off; no alloy or metallic compound was checked, and of magnetic compounds only two oxides, whose O vacancies were 0.3 and 0.9 eV too high."}, "notes": ["It is in a supercell of 64 atoms that repeats every 8.7 Å.", "In the compound the chemical potential of Co is at most its element's, and wherever it is lower, the vacancy costs less by as much.", "The remaining notes are on the crystal's structure and ground state.", "r²SCAN puts the magnetic metals Cr, Fe and Co too low in energy beside many of their compounds, so one that has been made can seem unstable, most of all where that element is among its competing phases."], "structure": {"cell": {"a": 7.584, "b": 7.594, "c": 8.358, "alpha": 114.41, "beta": 114.36, "gamma": 95.2}, "sites": [["Co", "2i", 0.0947, 0.2865, 0.374], ["Ni", "2i", 0.0367, 0.3459, 0.8735], ["Ni", "2i", 0.1533, 0.9639, 0.1242], ["Ni", "2i", 0.2126, 0.9029, 0.6225], ["Ni", "2i", 0.2856, 0.5969, 0.3752], ["Ni", "2i", 0.3476, 0.5366, 0.8774], ["Ni", "2i", 0.4047, 0.2145, 0.6269], ["Ni", "2i", 0.4658, 0.1552, 0.1263], ["Si", "2i", 0.0152, 0.4361, 0.6228], ["Si", "2i", 0.0686, 0.9912, 0.3747], ["Si", "2i", 0.1823, 0.265, 0.1284], ["Si", "2i", 0.2335, 0.8173, 0.873], ["Si", "2i", 0.262, 0.6828, 0.1252], ["Si", "2i", 0.3176, 0.2359, 0.8755], ["Si", "2i", 0.4259, 0.51, 0.6218], ["Si", "2i", 0.4865, 0.0684, 0.3751]], "relaxed_in": "r²SCAN", "starting_structure": "an ordered model of a disordered alloy, made by putting other elements into a structure from the Materials Project or the Crystallography Open Database and relaxing it with the learned potential PET-OMat"}, "values": {"formation_energy_with_its_atom_put_in_its_element_eV": 2.1, "the_same_with_no_atom_moved_eV": 2.26, "element_as": "ferromagnetic fcc Co (space group Fm-3m, lower in r²SCAN than its usual form)", "change_of_net_moment_muB": 0.0}, "ground_state": {"method": "r²SCAN", "program": "dft", "energy_above_hull_meV_per_atom": 2, "magnetic_order": "none"}, "notes_on_the_results": {"notes": ["Relaxing moves the nearest atoms: 6 Si by 0.01 to 0.12 Å inwards; 2 Ni by 0.01 Å outwards on average.", "A learned potential (PET-OMat) gave DFT its first guess, and found no other low minimum by pushing the atoms around this vacancy."]}, "run_times": {"this_property": ["The learned potential PET-OMat, relaxations of a supercell with a vacancy (63 atoms, 1 defect position): 66 s on 16 vCPUs (AMD EPYC).", "r²SCAN relaxation in a fixed cell (63 atoms, 24 k-points, 4 steps): 4 s on one H100 GPU.", "r²SCAN relaxation in a fixed cell (64 atoms, 24 k-points, 4 steps): 59 s on 16 vCPUs (AMD EPYC).", "r²SCAN single point, 2 runs (63 atoms, 24 k-points, spin-polarised): 77 to 94 s each on 16 vCPUs (AMD EPYC).", "r²SCAN single point, 2 runs: 8 s (32 atoms, 400 k-points) and 10 s (63 atoms, 200 k-points) on one H100 GPU.", "r²SCAN single point, 2 runs: 32 s (32 atoms, 48 k-points) and 2.5 min (63 atoms, 24 k-points) on 4 vCPUs (Intel Xeon 6975P-C).", "Together these used 91 vCPU-minutes and 23 s of an H100.", "Its runs, timed or not, include those on the perfect crystal, but not any shared ones behind its element's energy."]}}